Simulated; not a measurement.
{"formula": "VRh2Pd", "space_group": "P4/mmm", "property": "plasma frequency and Fermi velocity", "method": {"name": "r²SCAN", "program": "The DFT code and BoltzTraP2 26.3.1", "known_error": "In our tests on 28 metals, its plasma frequencies missed the measured ones by 13% in the median and were mostly too high, most of all in the magnets Fe and FeSn, at 1.7 and 2.6 times the measured."}, "notes": ["BoltzTraP2 interpolated the bands from 405 irreducible k-points. The sums over the Fermi surface are at 300 K, without spin–orbit coupling. The plasma frequency is Drude's, unscreened. All electrons are taken to have one mean free path λ, which isn't calculated. Correlations that make electrons heavier are left out.", "These are the figures of the magnetic order that is given, and can change much with that order.", "The remaining notes are on the crystal's structure and ground state.", "r²SCAN can give a metal moments that are too large, or that the real one lacks, and can choose the wrong order."], "values": {"plasma_frequency_eV": 4.87, "rms_fermi_velocity_1e5_m_per_s": 3.64, "resistivity_times_mean_free_path_1e-16_ohm_m2": 8.37, "lowest_plasma_frequency_eV": 4.74, "highest_plasma_frequency_eV": 5.13, "resistivity_times_mean_free_path_along_best_axis_1e-16_ohm_m2": 7.59, "resistivity_times_mean_free_path_along_worst_axis_1e-16_ohm_m2": 8.82}, "structure": {"cell": {"a": 3.849, "c": 3.716}, "sites": [["V", "1a", 0, 0, 0], ["Rh", "2e", 0, 0.5, 0.5], ["Pd", "1c", 0.5, 0.5, 0]], "relaxed_in": "r²SCAN", "starting_structure": "a calculated one from the Alexandria database"}, "ground_state": {"method": "r²SCAN", "program": "dft", "energy_above_hull_meV_per_atom": 76, "magnetic_order": "antiferromagnetic"}, "notes_on_the_results": {"notes": ["The plasma frequency is 4.74 eV in the ab plane and 5.13 along c, with a root mean square of 4.87. On their own k-mesh, these sums have 0.94 states per eV and atom at the Fermi level.", "The resistivity times λ is 8.82 × 10⁻¹⁶ Ω m² in the ab plane and 7.59 along c, with a harmonic mean of 8.37."]}, "run_times": {"this_property": ["r²SCAN single point with band energies, 5 runs (8 atoms, 2,025 k-points, spin-polarised): from 20 s (bands at 75 k-points) to 32 s (bands at 405 k-points) on 16 vCPUs, summing to 2.1 min.", "BoltzTraP2, band interpolation and Boltzmann transport, 3 runs (8 atoms, 26 bands): from 17 s (163 irreducible k-points) to 25 s (405 irreducible k-points) on 4 vCPUs (AMD EPYC), summing to 60 s.", "Together these used 37 vCPU-minutes."]}}